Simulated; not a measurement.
{"formula": "Y4CS3", "space_group": "Cmmm", "property": "plasma frequency and Fermi velocity", "method": {"name": "r²SCAN", "program": "The DFT code and BoltzTraP2 26.3.1", "known_error": "In our tests on 28 metals, its plasma frequencies missed the measured ones by 13% in the median and were mostly too high, most of all in the magnets Fe and FeSn, at 1.7 and 2.6 times the measured."}, "notes": ["BoltzTraP2 interpolated the bands from 553 irreducible k-points. The sums over the Fermi surface are at 300 K, without spin–orbit coupling. The plasma frequency is Drude's, unscreened. All electrons are taken to have one mean free path λ, which isn't calculated. Correlations that make electrons heavier are left out."], "values": {"plasma_frequency_eV": 3.62, "rms_fermi_velocity_1e5_m_per_s": 6.16, "resistivity_times_mean_free_path_1e-16_ohm_m2": 24.4, "lowest_plasma_frequency_eV": 3.56, "highest_plasma_frequency_eV": 3.68, "resistivity_times_mean_free_path_along_best_axis_1e-16_ohm_m2": 23.0, "resistivity_times_mean_free_path_along_worst_axis_1e-16_ohm_m2": 25.7}, "structure": {"cell": {"a": 7.781, "b": 10.892, "c": 3.804}, "sites": [["Y", "4g", 0.2807, 0, 0], ["Y", "4j", 0, 0.2691, 0.5], ["C", "2c", 0.5, 0, 0.5], ["S", "2d", 0, 0, 0.5], ["S", "4e", 0.25, 0.25, 0]], "relaxed_in": "r²SCAN", "starting_structure": "a calculated one from the Alexandria database"}, "ground_state": {"method": "r²SCAN", "program": "dft", "energy_above_hull_meV_per_atom": 5, "magnetic_order": "none"}, "notes_on_the_results": {"notes": ["The plasma frequency is 3.68 eV along a, 3.61 along b and 3.56 along c, with a root mean square of 3.62. On their own k-mesh, these sums have 0.27 states per eV and atom at the Fermi level.", "The resistivity times λ is 23.0 × 10⁻¹⁶ Ω m² along a, 24.5 along b and 25.7 along c, with a harmonic mean of 24.4."]}, "run_times": {"this_property": ["r²SCAN single point with band energies (8 atoms, 250 k-points, bands at 80 k-points): 22 s on 4 vCPUs (AMD EPYC).", "r²SCAN single point with band energies, 4 runs (8 atoms, 250 k-points): from 8 s (bands at 230 k-points) to 10 s (bands at 320 k-points) on 16 vCPUs (AMD EPYC), summing to 36 s.", "BoltzTraP2, band interpolation and Boltzmann transport, 3 runs (8 atoms, 3 bands): from 4 s (80 irreducible k-points) to 5 s (230 irreducible k-points) on 4 vCPUs (Intel Xeon), summing to 13 s.", "Together these used 12 vCPU-minutes."]}}